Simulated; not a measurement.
{"formula": "FePd2Au", "space_group": "P4/mmm", "property": "orbital make-up of the electronic states", "method": {"name": "r²SCAN, with Löwdin's projections of the states", "program": "our DFT code", "known_error": "In our tests on 61 crystals, our DFT code and VASP agreed within 0.05 eV on a centre and 1 point on a share nine times in ten, but another choice of orbitals often changes a share by 10 to 60% of itself, and typically moves a centre by 0.1 eV, or by 0.3 for an early metal's d and 0.7 for a metal's p."}, "notes": ["Our DFT code projects the states on free atoms' orbitals, made orthogonal by Löwdin's method, and our own script averages over energy, so counts and shares are approximate.", "A shell's centre is the mean energy of the middle 80% of its filled states, over all its element's atoms, and its marks are the means around their 10% and 90% points. Its count includes its share of the bonds, so a formally empty shell has one too.", "Energies are from the Fermi level, and states are counted down to −12 eV. A shell may have gaps between its marks, so its centre is a mean and needn't be a level. Weight in a distant band can pull a mark far out, and the centre too.", "Densities of states are of both spins, and are converged to about 5%, except beside narrow peaks and in dips. Those at the Fermi level are averaged over about 0.1 eV, so beside a steep edge they take in its tail.", "The rest of the states lies in shells that aren't named, such as most elements' outer s, or in no orbital, as between the atoms. Most metals' empty p shells aren't projected on, so their neighbours' counts and shares take in part of that weight.", "These states are calculated without spin–orbit coupling, which would split Au 5d.", "The remaining notes are on the crystal's structure and ground state.", "r²SCAN puts the magnetic metals Cr, Fe and Co too low in energy beside many of their compounds, so one that has been made can seem unstable, most of all where that element is among its competing phases.", "r²SCAN can give a metal moments that are too large, or that the real one lacks, and can choose the wrong order."], "structure": {"cell": {"a": 3.984, "c": 3.791}, "sites": [["Fe", "1a", 0, 0, 0], ["Pd", "2e", 0, 0.5, 0.5], ["Au", "1c", 0.5, 0.5, 0]], "relaxed_in": "r²SCAN", "starting_structure": "a calculated one from the Alexandria database"}, "values": {"filled_shells": {"Fe 3d": {"electrons_per_atom": 6.4, "centre_eV": -3.94, "lower_mark_eV": -5.8, "upper_mark_eV": -1.1}, "Pd 4d": {"electrons_per_atom": 9.4, "centre_eV": -2.84, "lower_mark_eV": -5.4, "upper_mark_eV": -1.1}, "Au 5d": {"electrons_per_atom": 9.7, "centre_eV": -4.74, "lower_mark_eV": -6.1, "upper_mark_eV": -2.0}}, "states_at_the_fermi_level_per_eV_per_atom": 0.32, "mean_states_per_eV_per_atom_in_ranges_from_the_fermi_level": {"−1.5 to 0 eV": 0.84, "−0.3 to 0 eV": 0.39, "0 to 0.3 eV": 0.36, "0 to 1.5 eV": 0.79}, "shares_at_the_fermi_level_percent": {"Fe 3d": 57, "Pd 4d": 20, "Au 5d": 3, "the rest": 20}, "states_at_the_fermi_level_per_eV_per_atom_of_its_element": {"Fe 3d": 0.73, "Pd 4d": 0.13, "Au 5d": 0.035}}, "ground_state": {"method": "r²SCAN", "program": "our DFT code", "energy_above_hull_meV_per_atom": 23, "magnetic_order": "antiferromagnetic"}, "notes_on_the_results": {"notes": ["Within 1.5 eV of the Fermi level the density of states, per eV and atom and averaged over about 0.1 eV, is highest (1.85) at +0.65 eV. It stays above half of that from +0.48 to +0.83 eV. Within 1.5 eV of the Fermi level it is lowest (0.32) at the Fermi level.", "The remaining notes are on the crystal's structure and ground state.", "The crystal lies 23 meV per atom above another structure of this formula, one from OQMD in space group P4/mmm too but with its atoms arranged differently."]}, "run_times": {"this_property": ["Our DFT code, r²SCAN single point with density of states (8 atoms, 405 k-points, 2,601-point k-mesh for the density of states, spin-polarised): 31 s on 16 vCPUs (AMD EPYC)."]}}